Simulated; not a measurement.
{"formula": "SnP2O7", "space_group": "P2_1/c", "property": "elastic stiffness", "method": {"name": "r²SCAN, from the stresses under strains of about 1% with the atoms relaxed, at 0 K", "program": "dft", "known_error": "In our tests of r²SCAN on semiconductors and insulators without moments, the bulk modulus was typically 6% from the measured one (167 crystals), and the shear modulus 4%, mostly too high (57)."}, "notes": ["The constants are the independent ones, in Voigt's notation, with x along a and y in the plane of a and b.", "The first three moduli are a polycrystal's, as Hill's means of Reuss's and Voigt's bounds, and they give the sound speeds and the Debye temperature. The hydrostatic bulk modulus is a single crystal's, in the limit of zero pressure. The minimum conductivity is Cahill's estimate of what vibrations alone would carry in the same solid fully disordered, at high temperature, and isn't the crystal's.", "An elastically stable crystal can still have unstable vibrations.", "The values leave out spin–orbit coupling.", "The remaining notes are on the crystal's structure and ground state.", "The gap in r²SCAN is typically 20 to 30% too narrow, by our tests."], "values": {"bulk_modulus_GPa": 45.9, "shear_modulus_GPa": 40.0, "young_modulus_GPa": 93.0, "poisson_ratio": 0.16, "elastically_stable": true, "elastic_constants_GPa": {"C11": 55.9, "C12": 23.2, "C13": 21.8, "C22": 126, "C23": 33.7, "C33": 105, "C44": 59.4, "C55": 58.1, "C66": 29.7, "C15": 2.0, "C25": -9.9, "C35": -13.8, "C46": 6.8}, "density_g_per_cm3": 3.57, "hydrostatic_bulk_modulus_GPa": 42.5, "bulk_modulus_bounds_GPa": [42.5, 49.4], "shear_modulus_bounds_GPa": [36.7, 43.3], "universal_anisotropy_index": 1.1, "bulk_over_shear_modulus": 1.15, "young_moduli_along_x_y_z_GPa": [48.5, 109, 88.5], "linear_compressibilities_along_x_y_z_per_TPa": [14.0, 3.98, 5.54], "longitudinal_sound_speed_km_per_s": 5.27, "transverse_sound_speed_km_per_s": 3.35, "mean_sound_speed_km_per_s": 3.68, "debye_temperature_K": 459, "minimum_lattice_thermal_conductivity_W_per_m_K": 1.2}, "structure": {"cell": {"a": 8.2, "b": 5.222, "c": 13.45, "beta": 108.99}, "sites": [["Sn", "4e", 0.2315, 0.2474, 0.1474], ["P", "4e", 0.2004, 0.7419, 0.4808], ["P", "4e", 0.3255, 0.7278, 0.3014], ["O", "4e", 0.0264, 0.6945, 0.902], ["O", "4e", 0.2126, 0.0353, 0.0175], ["O", "4e", 0.2153, 0.5611, 0.7347], ["O", "4e", 0.2401, 0.0328, 0.7732], ["O", "4e", 0.2612, 0.5738, 0.0718], ["O", "4e", 0.3375, 0.7238, 0.9205], ["O", "4e", 0.4917, 0.2284, 0.1997]], "relaxed_in": "r²SCAN", "starting_structure": "a calculated one from the Materials Project"}, "ground_state": {"method": "r²SCAN", "program": "dft", "energy_above_hull_meV_per_atom": 0, "magnetic_order": "none"}, "run_times": {"this_property": ["r²SCAN relaxation in a fixed cell for the elastic constants, 9 runs (40 atoms, 36 k-points): from 28 s (2 steps) to 76 s (6 steps) on 16 vCPUs (Intel Xeon), summing to 8.8 min."]}}